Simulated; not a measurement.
{"formula": "Ag2CuMgF6", "space_group": "P2_1/c", "property": "effective masses", "method": {"name": "r²SCAN without spin–orbit coupling or phonons, as the bare bands' conductivity masses, averaged over each edge's carriers at 300 K", "program": "The DFT code and BoltzTraP2 26.3.1"}, "notes": ["A carrier's mass is the harmonic mean over directions.", "The distance to the next band is the least at one k-point, among the states within 0.1 eV of the edge.", "The moments are held in their order, which a real crystal may have lost at 300 K. Another order, even of nearly the same energy, can halve or double a heavy mass.", "Values are capped at 50 mₑ. A heavier mass is only rough, and the interpolation's noise can make it far too light.", "Coordinates of k are in the reciprocal axes of the conventional cell.", "The remaining notes are on the crystal's structure and ground state.", "r²SCAN can choose the wrong magnetic order, or give one to a crystal that really has none."], "caution": "Some of these results are doubtful; see the notes after them.", "values": {"electron_mass_mₑ": 15, "electron_masses_by_direction_mₑ": {"along b": 8.4, "along a": 13, "normal to the ab plane": "over 50"}, "electron_density_of_states_mass_mₑ": 10, "effective_density_of_conduction_states_at_300_K_per_cm3": 8e+20, "conduction_bottom_at": "zone-boundary point k = (0, 0, 0.5)", "distance_to_the_next_conduction_band_of_its_spin_eV": 0.93, "hole_mass_mₑ": 20, "hole_masses_by_direction_mₑ": {"along b": 11, "along a": 16, "normal to the ab plane": "over 50"}, "hole_density_of_states_mass_mₑ": 15, "effective_density_of_valence_states_at_300_K_per_cm3": 1.5e+21, "valence_top_at": "Γ", "distance_to_the_next_valence_band_of_its_spin_eV": 0.36}, "structure": {"cell": {"a": 5.639, "b": 5.658, "c": 9.414, "beta": 126.23}, "sites": [["Ag", "4e", 0.2569, 0.0283, 0.7504], ["Cu", "2a", 0, 0, 0], ["Mg", "2d", 0.5, 0, 0.5], ["F", "4e", 0.1702, 0.011, 0.2428], ["F", "4e", 0.2635, 0.7103, 0.0386], ["F", "4e", 0.3282, 0.2238, 0.0366]], "relaxed_in": "r²SCAN", "starting_structure": "a calculated one from the Alexandria database"}, "ground_state": {"method": "r²SCAN", "program": "dft", "energy_above_hull_meV_per_atom": 20, "magnetic_order": "antiferromagnetic", "kind_of_order_is_decided_in_this_method": false}, "notes_on_the_results": {"notes": ["Electrons, whose edge lies at the zone-boundary point k = (0, 0, 0.5): 8.42 mₑ along b, 13.0 along a and 520 normal to the ab plane, with a harmonic mean of 15.2. Their density-of-states mass, with all bands and valleys, is 10.0 mₑ. At the edge's own wavevector, the next band of its spin lies 2.10 eV higher. Among the states within 0.1 eV of the edge, that vertical distance falls to about 0.93 eV.", "The valence band comes within 0.02 eV of its top at the zone-boundary point k = (0, 0, 0.5) too.", "Holes, whose edge lies at Γ: 10.9 mₑ along b, 16.5 along a and 2000 normal to the ab plane, with a harmonic mean of 19.6. Their band comes within 0.02 eV of that edge at the zone-boundary point k = (0, 0, 0.5), where the gap counts as direct. Their density-of-states mass, with all bands and valleys, is 15.2 mₑ. At the edge's own wavevector, the next band of its spin lies 0.45 eV lower. Among the states within 0.1 eV of the edge, that vertical distance falls to about 0.36 eV.", "HSE06 puts the conduction bottom at Γ, so the electrons' masses may differ from these.", "The gap of these bands, 1.14 eV, is well under HSE06's, 3.91, but HSE06 can overstate the gaps of such compounds, so either may be the nearer.", "The remaining notes are on the crystal's structure and ground state.", "The magnetic order is undecided, since the lowest states are too close to rank with confidence.", "The gap depends on the order: in r²SCAN and on the same k-points, another state, with a net moment of 1.0 μB per formula unit, has a gap that is 0.14 eV narrower.", "Without a U, the gap in r²SCAN of a compound with moments on an open d shell can be several times too narrow."], "on_the_method": {"known_error": "We have no test on magnets or on bands as narrow as its electrons' and holes', whose masses depend strongly on the functional, and whose real carriers often hop as small polarons."}}, "run_times": {"this_property": ["r²SCAN single point with band energies, 4 runs (20 atoms, 150 k-points, spin-polarised): from 33 s (bands at 110 k-points) to 52 s (bands at 320 k-points) on 16 vCPUs (AMD EPYC), summing to 3.1 min.", "BoltzTraP2, band interpolation and Boltzmann transport (20 atoms, 12 bands, 372 irreducible k-points): 12 s on 4 vCPUs (AMD EPYC).", "Together these used 50 vCPU-minutes."]}}